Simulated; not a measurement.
{"formula": "HfTiMn", "space_group": "Amm2", "property": "magnetic ground state among collinear orders", "method": {"name": "r²SCAN", "program": "dft", "known_error": "On metals of V to Ni other than oxides and halides in our tests, it told rightly whether a magnet has a net moment or is an antiferromagnet in 82 of 96, made strong magnets' net moments 14% too large on average, and gave moments to 13 of 22 that have no magnetic order. Its competing phases and elements may have used any of our builds. Put on one zero, their energies agreed within 0.13 meV per atom in nine of ten, but about one magnetic run in fifty ended in another state."}, "notes": ["The moments are spins alone, and a site's is that within a sphere whose radius is about 0.4 of its atom's shortest bond.", "A label such as Hf1 counts that element's sites, in the structure's order.", "The values with spin–orbit coupling rest on a further run, with no atom moved and the spins started along c. All the others leave it out.", "The polarisation is averaged over about 0.1 eV.", "Moments that are too large can reverse the polarisation's sign, as they do in iron.", "In our tests r²SCAN made most magnetic metals' net moments too large, a few by over half. A weak moment can be several times too large, and even a large one may not be real.", "r²SCAN's large moments on Mn made several metals' volumes over 5% too large in our tests."], "caution": "Some of these results are doubtful; see the notes after them.", "structure": {"cell": {"a": 8.646, "b": 5.36, "c": 9.044}, "sites": [["Hf", "4c", 0.1933, 0, 0], ["Hf", "4c", 0.3217, 0, 0.3295], ["Ti", "4c", 0.2566, 0, 0.6538], ["Ti", "4d", 0, 0.2425, 0.2569], ["Mn", "2a", 0, 0, 0.5021], ["Mn", "2b", 0.5, 0, 0.8352], ["Mn", "4e", 0.5, 0.2421, 0.0735]], "relaxed_in": "r²SCAN", "starting_structure": "a calculated one from the Alexandria database"}, "values": {"magnetic_order": "ferrimagnetic", "kind_of_order_is_decided_in_this_method": true, "net_moment_μB_per_formula_unit": 0.23, "magnetisation_T": 0.05, "site_moments_μB": {"Hf1": 0.39, "Hf2": 0.32, "Ti1": 0.68, "Ti2": 0.73, "Mn1": -2.87, "Mn2": 3.19, "Mn3": -3.02}, "spin_polarisation_at_fermi_level_percent": 20, "with_spin_orbit": {"sizes_of_spin_moments_μB": {"Hf": 0.35, "Ti": 0.71, "Mn": {"from": 2.86, "to": 3.19}}, "net_spin_moment_μB_per_formula_unit": 0.21}, "without_it_on_the_same_k_points": {"sizes_of_spin_moments_μB": {"Hf": 0.35, "Ti": 0.7, "Mn": {"from": 2.87, "to": 3.19}}, "net_spin_moment_μB_per_formula_unit": 0.22}, "list_of_orders": [{"order": "the ground state's order (spins opposed in all of the Mn2–Mn3 pairs at 2.52 Å, all at 2.74 Å and none of the Mn1–Mn3 pairs at 4.58 Å)", "energy_meV_per_magnetic_atom": -102}, {"order": "spins opposed in half of the Mn2–Mn3 pairs at 2.52 Å, half at 2.74 Å and half of the Mn1–Mn3 pairs at 4.58 Å", "energy_meV_per_magnetic_atom": -42}, {"order": "spins opposed in half of the Mn2–Mn3 pairs at 2.52 Å, all at 2.74 Å and none of the Mn1–Mn3 pairs at 4.58 Å", "energy_meV_per_magnetic_atom": -32}, {"order": "parallel spins on Mn1, Mn2 and Mn3 with Hf1, Hf2, Ti1 and Ti2 opposed", "energy_meV_per_magnetic_atom": 0}]}, "ground_state": {"method": "r²SCAN", "program": "dft", "energy_above_hull_meV_per_atom": 38}, "notes_on_the_results": {"notes": ["By their coarse meshes of k-points, the list's energies can be several meV off.", "Spins are opposed in all of the Mn2–Mn3 pairs at 2.52 Å and in none of the Mn3–Mn3 pairs at 2.60 Å.", "This is the lowest state found from 31 collinear starts. The list's distances and energies, per Mn, are from rougher runs with fewer k-points, on one structure close to the final one. With the two compared states relaxed and with the full k-points, this state lies 61 meV per Mn below the state whose large Mn spins are parallel. The list leaves out further states, from −30 up."]}}